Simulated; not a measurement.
{"formula": "C18H12F2O6", "space_group": "P2_1/c", "property": "refractive index and optical absorption", "method": {"name": "r²SCAN+rVV10 by independent particles, moved to HSE06's gap, without excitons, local fields, phonons or spin–orbit coupling", "program": "dft", "known_error": "In our tests on three crystals of molecules or rare-gas atoms the refractive index was 6 to 9% too high, partly because their relaxed cells are denser than the measured ones."}, "notes": ["Local fields, which are strong in a molecule or a molecular ion, would lower the index most along its bonds, and can halve the birefringence, though they hardly changed a carbonate's.", "The onsets rest on HSE06's gap, which is too narrow in such crystals, and leave out excitons, which lower a real edge and so take back much of that error, or reverse it. In our two tests, that gap lay 0.3 and 0.4 eV above the measured edge of absorption.", "Coordinates of k are in the reciprocal axes of the conventional cell.", "The remaining notes are on the crystal's structure and ground state.", "In a crystal of molecules, the gap in r²SCAN+rVV10 was typically 35 to 45% narrower than by G₀W₀ in our tests."], "values": {"refractive_index_at_long_wavelengths": 1.71, "electronic_permittivity": 2.92, "refractive_index_at_589_nm": 1.74, "refractive_index_at_589_nm_by_polarisation": {"along b": 1.6, "at 34° from a": 1.71, "at 25° from c": 1.89}, "birefringence_at_long_wavelengths": 0.268, "birefringence_at_589_nm": 0.291, "abbe_number": 30, "onset_of_direct_absorption_at_1_per_μm_eV": 4.96, "onset_above_band_gap_eV": 0.01, "onset_of_direct_absorption_at_10_per_μm_eV": 5.26, "direct_absorption_at_589_nm_per_μm": 0, "efficiency_of_an_ideal_solar_cell_0.5_μm_thick_by_direct_absorption_percent": 0.0}, "structure": {"cell": {"a": 14.035, "b": 3.866, "c": 13.812, "beta": 99.56}, "sites": [["C", "4e", 0.017, 0.0663, 0.4673], ["C", "4e", 0.0525, 0.2301, 0.3862], ["C", "4e", 0.1676, 0.1422, 0.2852], ["C", "4e", 0.246, 0.5892, 0.6067], ["C", "4e", 0.2918, 0.0397, 0.196], ["C", "4e", 0.2892, 0.5403, 0.5243], ["C", "4e", 0.3796, 0.2102, 0.2064], ["C", "4e", 0.3764, 0.1335, 0.035], ["C", "4e", 0.4235, 0.2434, 0.6242], ["H", "4e", -0.002, 0.2195, 0.3201], ["H", "4e", 0.0724, 0.0013, 0.9029], ["H", "4e", 0.1789, 0.7315, 0.6021], ["H", "4e", 0.2571, 0.6418, 0.4534], ["H", "4e", 0.4123, 0.1899, 0.7774], ["H", "4e", 0.4917, 0.1099, 0.6282], ["O", "4e", 0.1255, 0.1612, 0.7252], ["O", "4e", 0.1384, 0.0458, 0.3685], ["O", "4e", 0.2517, 0.5165, 0.7815], ["F", "4e", 0.4173, 0.1858, 0.9542]], "relaxed_in": "r²SCAN+rVV10", "starting_structure": "a measured one from the Crystallography Open Database"}, "ground_state": {"method": "r²SCAN+rVV10", "program": "dft", "energy_above_hull_meV_per_atom": 331, "magnetic_order": "none"}, "notes_on_the_results": {"notes": ["Every transition is moved up by 0.90 eV, which makes the least direct gap 4.96 eV, as in HSE06. That is also its band gap.", "The transition across r²SCAN+rVV10's least direct gap, at the zone-boundary point k = (0.5, 0, 0), is weak: its Kane energy 2|p|²/m is 0.46 eV, as a mean over polarisations. That is summed over the 2 transitions within about 0.03 eV of the lowest. The first transition at that point whose mean Kane energy is 1 eV or more lies 0.35 eV higher.", "Some polarisation reaches 1 per μm at 4.96 eV, and at 5.09 eV all of them do, a spread of 0.13 eV. The first polarisation lies along a and the last along c, 83° apart.", "Up to 12 eV, the mean ε₂, smoothed by 0.1 eV, has peaks of 5.9 at 6.3 eV, 4.4 at 6.7 eV, 2.2 at 7.9 eV and 2.0 at 8.9 eV.", "The remaining notes are on the crystal's structure and ground state.", "Its volume ends 6% smaller than in the measured structure from which it began. The calculation leaves out thermal and zero-point expansion."]}, "run_times": {"this_property": ["HSE06 single point with band energies (76 atoms, 15 k-points, bands at 8 k-points): 57 s on 32 vCPUs (Intel Xeon).", "r²SCAN+rVV10 single point with independent-particle optics (76 atoms, 24 k-points, 315 bands, k·p interpolation between the k-points): 32 s on 16 vCPUs (AMD EPYC).", "r²SCAN+rVV10 single point with independent-particle optics (76 atoms, 24 k-points, 1 k-point for the optics, 114 empty bands): 17 s on 16 vCPUs (AMD EPYC).", "Together these used 43 vCPU-minutes."]}}